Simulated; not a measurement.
{"formula": "Ca4Pd2Ag3", "space_group": "P-3m1", "property": "orbital make-up of the electronic states", "method": {"name": "r²SCAN, with Löwdin's projections of the states", "program": "our DFT code", "known_error": "In our tests on 61 crystals, our DFT code and VASP agreed within 0.05 eV on a centre and 1 point on a share nine times in ten, but another choice of orbitals often changes a share by 10 to 60% of itself, and typically moves a centre by 0.1 eV, or by 0.3 for an early metal's d and 0.7 for a metal's p."}, "notes": ["Our DFT code projects the states on free atoms' orbitals, made orthogonal by Löwdin's method, and our own script averages over energy, so counts and shares are approximate.", "A shell's centre is the mean energy of the middle 80% of its filled states, over all its element's atoms, and its marks are the means around their 10% and 90% points. Its count includes its share of the bonds, so a formally empty shell has one too.", "Energies are from the Fermi level, and states are counted down to −12 eV. A shell may have gaps between its marks, so its centre is a mean and needn't be a level. Weight in a distant band can pull a mark far out, and the centre too.", "Densities of states are of both spins, and are converged to about 5%, except beside narrow peaks and in dips. Those at the Fermi level are averaged over about 0.1 eV, so beside a steep edge they take in its tail.", "The empty d shell of Ca is projected on for the shares, and not for the counts.", "The d shell of Ca is wide enough to take in part of the neighbours' states, so its weight at the Fermi level can be too high."], "caution": "Some of these results are doubtful; see the notes after them.", "structure": {"cell": {"a": 4.897, "c": 9.902}, "sites": [["Ca", "2c", 0, 0, 0.3274], ["Ca", "2d", "1/3", "2/3", 0.1131], ["Pd", "2d", "1/3", "2/3", 0.8006], ["Ag", "1a", 0, 0, 0], ["Ag", "2d", "1/3", "2/3", 0.5119]], "relaxed_in": "r²SCAN", "starting_structure": "a calculated one from the Alexandria database"}, "values": {"filled_shells": {"Pd 4d": {"electrons_per_atom": 9.7, "centre_eV": -2.79, "lower_mark_eV": -3.4, "upper_mark_eV": -2.4}, "Ag 4d": {"electrons_per_atom": 9.9, "centre_eV": -5.01, "lower_mark_eV": -5.5, "upper_mark_eV": -4.0}}, "states_at_the_fermi_level_per_eV_per_atom": 0.4, "mean_states_per_eV_per_atom_in_ranges_from_the_fermi_level": {"−1.5 to 0 eV": 0.33, "−0.3 to 0 eV": 0.35, "0 to 0.3 eV": 0.45, "0 to 1.5 eV": 0.54}, "shares_at_the_fermi_level_percent": {"Ca 3d": 41, "Pd 4d": 5, "Ag 4d": 2, "the rest": 51}, "states_at_the_fermi_level_per_eV_per_atom_of_its_element": {"Ca 3d": 0.37, "Pd 4d": 0.094, "Ag 4d": 0.027}}, "ground_state": {"method": "r²SCAN", "program": "our DFT code", "energy_above_hull_meV_per_atom": 56, "magnetic_order": "none"}, "notes_on_the_results": {"notes": ["Within 1.5 eV of the Fermi level the density of states, per eV and atom and averaged over about 0.1 eV, is highest (0.70) at +0.70 eV. Within 1.5 eV of the Fermi level it is lowest (0.25) at −1.40 eV.", "The rest of the states lies in shells that aren't named, such as most elements' outer s, or in no orbital, as between the atoms. At the Fermi level it is so large that the named shells are a poor description. Most metals' empty p shells aren't projected on, so their neighbours' counts and shares take in part of that weight."]}, "run_times": {"this_property": ["Our DFT code, r²SCAN single point with density of states, 2 runs (9 atoms, 324 k-points, 1,792-point k-mesh for the density of states): 17 to 22 s each on 16 vCPUs (AMD EPYC).", "Of these, the runs added for the analysis of the shells (methods run: r²SCAN) used 4.5 vCPU-minutes.", "Of these, the runs added for the analysis of the Fermi level (methods run: r²SCAN) used 5.9 vCPU-minutes.", "A calculation may also rest on runs that weren't added for it."]}}